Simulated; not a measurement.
{"material": "amorphous SiO₂/largely crystalline HfO₂ with an oxide layer of 50% Al and 50% Y", "family": "dipole layers between amorphous silica and largely crystalline hafnia", "design": {"dopant": "Y", "codopant": "Al", "share": 50}, "added_cations_1e14_per_cm2": {"Al": 3.63, "Y": 3.63}, "method": "Learned potentials made this structure. NEP89 quenched the two films, and PET-MAD relaxed them, and then, with every mass set to 25 u, melted the middle of the stack at 5000 K, held it at 3200 K for 4.5 ps, cooled it to 1400 K in 9 ps and then to 100 K, and relaxed it. r²SCAN at 500 eV (PAW, Γ point, dipole correction) then relaxed it for up to 12 steps, towards 0.12 eV/Å. Atoms tagged 0 stayed where the potentials put them, and those tagged 2 moved as one body. The undoped stacks' and crystalline oxides' values were calculated beforehand in the DFT code, with the same PAW files. A threshold shift is the vacuum step of a blank, which is the same stack with a layer of HfO₂, less this stack's.", "check_against_measurements": "This method missed its check: for six elements, differences between mean shifts were 0.32 V off, where 0.25 was allowed and predicting no change gives 0.44. That supports a large change's direction, and not its size. The other quantities are unchecked. Measured with Al alone, in other stacks: +40 mV for each 10¹⁴/cm² (Suarez-Segovia et al., IEEE Electron Device Letters), and +0.12 V for 0.56 nm of its oxide (Zheng et al., IEEE Transactions on Electron Devices, 2022). Measured with Y alone, in other stacks: −0.14 V for 0.1 nm of its oxide, and −0.22 V for 0.7 nm (Zheng et al., IEEE Transactions on Electron Devices, 2022).", "limits": "There is no silicon channel, gate metal or fixed charge, and the layer was put at the interface by hand. The potentials have no explicit long-range electrostatics. PET-MAD's energies favour large dipoles more than r²SCAN's do, so it probably exaggerates differences between layers. The slab's free faces can set its gap. The melt's height is fixed by an assumed volume for each oxide, which the added thickness mostly repeats.", "note": "This is one small glass. Its step scatters from glass to glass by 0.6 to 1.2 V, depending on the layer, so only the mean of many is a prediction. A state's shares are as the DFT code divides it among the atoms, and another division would give other shares.", "zero_of_the_shifts": "The blank only adds HfO₂ to HfO₂, which should shift nothing, yet its vacuum step lies 0.26 ± 0.05 V from that of the stack with no layer, for an unknown cause. So the zero of these shifts is unsure by about that much, and those from the blank were mostly more negative than the measured ones. This layer's mean shift is negative from the blank and positive from the stack with no layer, so the calculation doesn't show which way it moves a threshold.", "threshold_shift_of_all_cells_V": {"mean": -0.181, "standard_error": 0.07, "cells": 128, "mean_from_the_stack_with_no_layer": 0.084}, "r2SCAN": {"vacuum_step_hafnia_less_silica_eV": -0.344, "slab_gap_eV": 3.788, "highest_filled_state_shares": {"Si": 0.01, "O": 0.95, "Hf": 0.0, "Y": 0.0, "Al": 0.03}, "lowest_empty_state_shares": {"Si": 0.38, "O": 0.6, "Hf": 0.0, "Y": 0.01, "Al": 0.0}, "threshold_shift_V": -1.738, "largest_force_left_eV_per_angstrom": 0.087, "dopants": {"Al": {"effective_coordination_number": 3.93, "oxygen_bond_angstrom": 1.763, "share_of_its_oxygens_on_Si": 0.53, "share_of_its_oxygens_on_Hf": 0.27}, "Y": {"effective_coordination_number": 4.88, "oxygen_bond_angstrom": 2.239, "share_of_its_oxygens_on_Si": 0.5, "share_of_its_oxygens_on_Hf": 0.56}}, "Si_O_Si_bridges": 40, "oxygens_on_one_Si": 16, "O_O_bonds": 0}, "structure_from_the_learned_potentials": {"cell_angstrom": [10.5, 10.5, 29.0], "elements": "Si Si Si O O Si O Si O O O O O Si O Si O Si O O O Si O O Si O O O O O Si Si Si O Si Si O Si O O O O Si O Si O O O O O Si Si O O O Si Si O O O Si O O Si O O O O O O O O Hf O O O Hf O O O O O O O O O O O Hf Hf O O O O Hf O Hf Hf Hf Hf Hf O O O O Hf O Hf O Hf Hf O O O O Hf O O Hf O Hf Hf Hf O O Hf Hf O Hf Hf O O O O Hf O O O O O O O O O O O O O Y Y Y O O O O Y O Al Al O Al O O Al", "tags": "10000010011110101010001000001111110011000001101000111111111011110110100012221221221222211111122111212121121212221121112221122111221221211122122111111111111111111111", "positions_angstrom": [[4.31, 2.542, 12.739], [4.351, 6.326, 8.883], [2.448, 8.462, 8.034], [2.838, 4.144, 6.194], [7.627, 9.33, 5.336], [5.653, 1.527, 7.783], [5.105, 0.799, 9.082], [7.677, 0.293, 6.03], [6.146, 0.677, 6.464], [4.827, 2.905, 14.237], [8.208, 5.448, 15.144], [3.725, 6.124, 10.389], [4.785, 10.224, 13.77], [7.079, 5.138, 6.136], [10.232, 3.823, 15.11], [1.261, 4.443, 6.444], [2.037, 3.928, 10.332], [0.442, 7.311, 6.384], [4.648, 9.602, 10.999], [1.574, 8.473, 6.65], [0.241, 3.421, 5.642], [9.214, 2.897, 5.959], [9.174, 5.368, 12.305], [8.537, 1.519, 5.3], [8.112, 7.9, 5.966], [5.745, 7.101, 8.724], [7.882, 7.853, 7.587], [10.353, 6.924, 7.835], [9.916, 4.352, 10.051], [0.421, 0.846, 11.54], [0.025, 7.969, 9.201], [10.361, 0.714, 10.036], [9.296, 5.684, 10.76], [1.641, 8.16, 9.417], [7.291, 6.694, 8.576], [4.309, 4.074, 6.872], [4.352, 5.421, 14.265], [10.088, 8.448, 14.424], [3.362, 9.729, 8.382], [4.557, 2.524, 7.185], [8.149, 4.062, 5.575], [8.451, 0.153, 7.448], [8.473, 1.536, 8.317], [10.22, 9.598, 9.465], [3.972, 10.431, 9.764], [7.405, 5.312, 7.728], [0.66, 1.964, 9.273], [3.285, 7.091, 7.948], [7.002, 2.208, 8.386], [9.685, 7.836, 5.532], [5.456, 10.355, 12.316], [4.759, 4.231, 15.244], [7.992, 6.339, 9.984], [4.216, 3.873, 11.793], [7.716, 2.134, 17.491], [8.122, 0.693, 16.77], [2.025, 0.795, 11.905], [8.845, 1.202, 9.842], [2.727, 1.968, 12.802], [4.376, 4.826, 8.307], [3.064, 4.82, 11.194], [2.192, 5.574, 12.344], [2.128, 9.907, 12.673], [0.728, 3.603, 9.427], [0.984, 4.418, 8.063], [2.732, 0.726, 10.43], [6.904, 9.782, 12.581], [9.368, 2.627, 7.557], [10.292, 7.025, 10.503], [7.318, 6.586, 5.402], [1.026, 5.926, 5.806], [5.529, 4.662, 5.947], [1.072, 9.654, 19.618], [3.797, 6.319, 21.878], [6.284, 1.072, 23.637], [3.797, 9.818, 21.88], [6.487, 6.228, 19.426], [6.326, 6.319, 21.68], [1.079, 6.315, 21.701], [2.799, 10.172, 18.825], [6.283, 4.57, 23.634], [3.484, 1.065, 23.698], [7.582, 1.052, 19.921], [8.724, 8.066, 23.7], [1.038, 4.565, 23.657], [6.284, 8.075, 23.63], [9.053, 2.812, 21.886], [0.093, 3.344, 17.796], [6.66, 2.75, 19.487], [3.824, 4.488, 18.389], [7.664, 8.01, 19.686], [10.359, 4.592, 20.123], [5.21, 4.561, 20.017], [6.326, 9.826, 21.676], [2.335, 6.316, 23.281], [4.846, 6.369, 18.216], [1.14, 6.132, 19.586], [0.97, 2.949, 19.553], [10.171, 1.063, 22.18], [3.917, 8.255, 18.438], [7.576, 9.817, 23.265], [2.275, 5.846, 17.776], [1.08, 9.817, 21.7], [5.019, 1.055, 20.001], [0.294, 1.026, 19.934], [2.335, 2.814, 23.28], [10.37, 6.474, 17.971], [10.168, 4.563, 22.183], [10.267, 8.069, 20.007], [7.576, 6.316, 23.267], [2.335, 9.816, 23.281], [9.053, 9.814, 21.884], [2.315, 7.859, 19.596], [5.164, 2.826, 18.101], [6.328, 2.815, 21.678], [4.085, 1.099, 18.26], [8.883, 9.379, 14.197], [7.606, 4.497, 19.058], [7.576, 2.813, 23.267], [3.484, 8.066, 23.697], [4.915, 4.568, 22.161], [1.29, 7.13, 16.577], [8.995, 8.006, 18.195], [1.081, 2.81, 21.698], [3.799, 2.817, 21.882], [9.886, 5.538, 14.196], [6.646, 9.858, 19.56], [1.485, 5.821, 15.048], [4.914, 8.07, 22.159], [4.916, 1.068, 22.16], [9.872, 7.308, 15.61], [1.04, 8.067, 23.658], [8.722, 4.563, 23.698], [2.592, 2.522, 18.366], [10.169, 8.066, 22.183], [2.419, 4.53, 19.865], [0.348, 9.169, 17.689], [7.555, 6.67, 17.52], [1.04, 1.068, 23.658], [8.726, 1.062, 23.699], [5.229, 9.867, 17.978], [9.054, 6.315, 21.888], [3.482, 4.567, 23.696], [0.873, 9.208, 15.105], [6.543, 7.944, 15.092], [5.245, 1.471, 11.969], [2.985, 7.738, 13.62], [0.093, 7.506, 13.204], [1.464, 2.99, 16.165], [3.119, 9.57, 14.759], [8.643, 4.09, 16.991], [6.016, 4.804, 16.092], [5.189, 8.167, 20.047], [2.09, 0.816, 16.155], [9.699, 0.889, 16.354], [1.792, 7.883, 11.893], [7.129, 0.299, 15.583], [7.121, 9.461, 14.373], [2.844, 6.074, 13.949], [3.535, 3.911, 16.298], [0.596, 10.403, 16.399], [2.996, 8.239, 16.606], [8.095, 9.875, 17.871], [6.876, 6.425, 15.815]]}, "structure_after_r2SCAN": {"cell_angstrom": [10.5, 10.5, 29.0], "elements": "Si Si Si O O Si O Si O O O O O Si O Si O Si O O O Si O O Si O O O O O Si Si Si O Si Si O Si O O O O Si O Si O O O O O Si Si O O O Si Si O O O Si O O Si O O O O O O O O Hf O O O Hf O O O O O O O O O O O Hf Hf O O O O Hf O Hf Hf Hf Hf Hf O O O O Hf O Hf O Hf Hf O O O O Hf O O Hf O Hf Hf Hf O O Hf Hf O Hf Hf O O O O Hf O O O O O O O O O O O O O Y Y Y O O O O Y O Al Al O Al O O Al", "tags": "10000010011110101010001000001111110011000001101000111111111011110110100012221221221222211111122111212121121212221121112221122111221221211122122111111111111111111111", "positions_angstrom": [[4.318, 2.347, 12.661], [4.351, 6.326, 8.883], [2.448, 8.462, 8.034], [2.838, 4.144, 6.194], [7.627, 9.33, 5.336], [5.653, 1.527, 7.783], [5.103, 0.783, 9.074], [7.677, 0.293, 6.03], [6.146, 0.677, 6.464], [4.857, 2.677, 14.146], [8.382, 4.924, 15.249], [3.715, 6.056, 10.389], [4.546, 10.207, 13.691], [7.079, 5.138, 6.136], [10.612, 3.412, 14.484], [1.261, 4.443, 6.444], [2.088, 3.821, 10.247], [0.442, 7.311, 6.384], [4.608, 9.468, 10.94], [1.574, 8.473, 6.65], [0.241, 3.421, 5.642], [9.214, 2.897, 5.959], [9.061, 5.274, 12.258], [8.537, 1.519, 5.3], [8.112, 7.9, 5.966], [5.745, 7.101, 8.724], [7.882, 7.853, 7.587], [10.353, 6.924, 7.835], [9.937, 4.304, 10.044], [0.405, 0.802, 11.524], [0.022, 7.942, 9.21], [10.355, 0.672, 10.022], [9.284, 5.633, 10.739], [1.64, 8.142, 9.41], [7.291, 6.694, 8.576], [4.309, 4.074, 6.872], [4.295, 5.172, 14.285], [10.114, 8.137, 14.26], [3.362, 9.729, 8.382], [4.557, 2.524, 7.185], [8.149, 4.062, 5.575], [8.451, 0.153, 7.448], [8.473, 1.536, 8.317], [10.204, 9.565, 9.431], [3.977, 10.398, 9.763], [7.405, 5.312, 7.728], [0.652, 1.909, 9.231], [3.285, 7.091, 7.948], [7.002, 2.208, 8.386], [9.685, 7.836, 5.532], [5.359, 10.183, 12.318], [4.706, 3.935, 15.2], [7.993, 6.314, 9.968], [4.245, 3.694, 11.715], [7.611, 1.752, 17.472], [8.063, 0.331, 16.751], [1.994, 0.637, 11.903], [8.841, 1.18, 9.837], [2.73, 1.808, 12.771], [4.376, 4.826, 8.307], [3.103, 4.674, 11.154], [2.208, 5.365, 12.311], [2.035, 9.708, 12.608], [0.736, 3.55, 9.402], [0.984, 4.418, 8.063], [2.717, 0.643, 10.433], [6.719, 9.458, 12.624], [9.368, 2.627, 7.557], [10.302, 6.956, 10.479], [7.318, 6.586, 5.402], [1.026, 5.926, 5.806], [5.529, 4.662, 5.947], [0.852, 9.216, 19.544], [3.505, 5.863, 21.775], [5.992, 0.617, 23.534], [3.505, 9.363, 21.777], [6.218, 5.814, 19.363], [6.034, 5.864, 21.577], [0.787, 5.859, 21.598], [2.605, 9.744, 18.837], [5.991, 4.115, 23.531], [3.192, 0.61, 23.595], [7.342, 0.608, 19.87], [8.432, 7.611, 23.597], [0.746, 4.11, 23.554], [5.992, 7.62, 23.527], [8.761, 2.356, 21.783], [-0.028, 3.012, 17.602], [6.377, 2.273, 19.424], [3.573, 4.051, 18.326], [7.391, 7.599, 19.588], [10.065, 4.126, 19.985], [4.912, 4.117, 19.925], [6.034, 9.37, 21.573], [2.043, 5.86, 23.178], [4.62, 5.936, 18.124], [0.87, 5.676, 19.486], [0.726, 2.514, 19.425], [9.879, 0.608, 22.078], [3.689, 7.828, 18.369], [7.285, 9.362, 23.162], [2.04, 5.409, 17.702], [0.788, 9.362, 21.597], [4.779, 0.615, 19.879], [0.066, 0.589, 19.792], [2.043, 2.359, 23.177], [10.116, 6.046, 17.857], [9.876, 4.108, 22.08], [10.003, 7.637, 19.907], [7.284, 5.861, 23.164], [2.043, 9.361, 23.178], [8.761, 9.359, 21.781], [2.042, 7.404, 19.468], [4.946, 2.357, 17.982], [6.036, 2.36, 21.575], [3.807, 0.664, 18.082], [8.941, 9.072, 13.892], [7.321, 4.071, 19.114], [7.284, 2.358, 23.164], [3.192, 7.61, 23.594], [4.623, 4.113, 22.058], [1.105, 6.794, 16.557], [8.77, 7.614, 18.143], [0.789, 2.355, 21.595], [3.507, 2.362, 21.779], [9.949, 5.174, 14.081], [6.383, 9.453, 19.472], [1.44, 5.617, 14.986], [4.622, 7.614, 22.056], [4.624, 0.613, 22.058], [9.786, 7.026, 15.444], [0.748, 7.612, 23.555], [8.43, 4.108, 23.595], [2.39, 2.137, 18.298], [9.877, 7.611, 22.08], [2.139, 4.096, 19.799], [0.202, 8.724, 17.595], [7.415, 6.191, 17.478], [0.748, 0.612, 23.555], [8.434, 0.607, 23.596], [4.995, 9.43, 17.85], [8.762, 5.86, 21.785], [3.191, 4.112, 23.593], [0.824, 8.938, 15.025], [6.754, 7.502, 14.961], [5.27, 1.292, 11.879], [3.096, 7.505, 13.531], [0.24, 7.196, 13.109], [1.372, 2.625, 15.992], [3.059, 9.269, 14.726], [8.467, 3.842, 17.226], [6.017, 4.436, 15.998], [4.934, 7.717, 19.961], [2.1, 0.404, 16.247], [9.659, 0.515, 16.375], [1.91, 7.669, 11.801], [7.168, -0.123, 15.505], [7.237, 9.066, 14.29], [2.816, 5.862, 13.929], [3.45, 3.558, 16.202], [0.544, 10.018, 16.393], [2.838, 7.844, 16.524], [7.95, 9.501, 17.832], [6.965, 5.972, 15.7]]}, "run_times": ["melt and quench of 2 cells with the learned potential PET-MAD, 64 runs (164 atoms): 1,967 to 5,320 s each on 4 vCPUs (AMD EPYC, Intel Xeon).", "r²SCAN relaxation, 128 runs (164 atoms): 101 to 835 s each on 16 vCPUs (AMD EPYC, Intel Xeon).", "HSE06 single point, 4 runs (164 atoms): 487 to 615 s each on 16 vCPUs (AMD EPYC)."]}